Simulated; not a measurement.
{"formula": "LaTcO4Br", "space_group": "C2/m", "property": "relaxed structure and formation energy", "method": {"name": "r²SCAN", "program": "dft", "known_error": "On oxides and halides in our tests, it missed measured formation enthalpies by 0.07 eV per atom and volumes by 1% on average. Its competing phases and elements may have used any of our builds. Put on one zero, their energies agreed within 0.13 meV per atom in nine of ten, but about one magnetic run in fifty ended in another state."}, "notes": ["A learned potential took the relaxation's first steps, and DFT finished it. No distortion of lower symmetry was looked for, except any that an order of spins or orbitals brings, so the crystal may be unstable against one.", "The hull is built from a list of measured and predicted phases of these elements, in the same method. Most of those were relaxed by a learned potential and then loosely by DFT, which in a few left the potential's cell as it was.", "In our tests the cohesive energies of 22 transition metals missed by 0.4 eV per atom on average, and a compound carries its elements' errors in proportion.", "The density takes Tc's mass number as 98.", "A label such as O1 counts that element's sites, in the structure's order.", "Our list of phases has no other structure of this formula, so none was compared.", "Technetium has no stable isotope, so this crystal is radioactive.", "Its gap is called direct or indirect in the zone of the magnetic cell, which is twice as large as the crystal's primitive cell and folds its bands.", "r²SCAN can choose the wrong magnetic order, or give one to a crystal that really has none."], "caution": "Some of these results are doubtful; see the notes after them.", "values": {"formation_energy_eV_per_atom": -2.248, "energy_above_hull_meV_per_atom": 25, "cohesive_energy_eV_per_atom": 5.52, "band_gap_eV": 0.5, "gap_is_direct": false, "least_direct_gap_eV": 0.51, "density_g_per_cm3": 4.56, "volume_Å3_per_atom": 19.8, "magnetic_order": "antiferromagnetic", "kind_of_order_is_decided_in_this_method": false, "net_moment_μB_per_formula_unit": 0.0, "dimensions_of_bonding": 3, "is_polar": false, "nearest_neighbours_Å": {"Tc–O": 1.72, "La–O": 2.44, "La–Br": 3.02}, "neighbours": {"La": "6 O (2 at 2.44, 2 at 2.55 and 2 at 2.58 Å) and 2 Br at 3.02 and 3.03 Å [distorted LaO₆Br₂ triangular dodecahedron]", "Tc": "4 O (2 at 1.72 and 2 at 1.81 Å) [TcO₄ tetrahedron, angles 92 to 119°]", "O1": "1 Tc at 1.72 Å and 1 La at 2.55 Å", "O2": "1 Tc at 1.72 Å and 1 La at 2.55 Å", "O3": "1 Tc at 1.81 Å and 2 La at 2.44 and 2.58 Å", "Br": "2 La at 3.02 and 3.03 Å (106° apart)"}, "shortest_distances_of_other_pairs_Å": {"La–Tc": 3.48}, "lowest_mixture_of_other_formulas": [{"formula": "LaTc3O12", "space_group": "R3c", "share_of_atoms": 0.508, "formation_energy_eV_per_atom": -1.864, "structure_is_from": "Alexandria"}, {"formula": "LaOBr", "space_group": "P4/nmm", "share_of_atoms": 0.286, "formation_energy_eV_per_atom": -3.295, "structure_is_from": "the Materials Project"}, {"formula": "TcO2", "space_group": "P2_1/c", "share_of_atoms": 0.143, "formation_energy_eV_per_atom": -1.667, "structure_is_from": "the Materials Project"}, {"formula": "LaBr3", "space_group": "P6_3/m", "share_of_atoms": 0.064, "formation_energy_eV_per_atom": -2.303, "structure_is_from": "the Materials Project"}], "energy_above_that_mixture_meV_per_atom": 25}, "structure": {"cell": {"a": 10.866, "b": 7.383, "c": 7.1, "beta": 103.26}, "sites": [["La", "4i", 0.2276, 0, 0.1171], ["Tc", "4i", 0.3693, 0, 0.7246], ["O", "4i", 0.2885, 0, 0.4853], ["O", "4i", 0.468, 0, 0.2201], ["O", "8j", 0.1884, 0.3232, 0.1407], ["Br", "4i", 0.0193, 0, 0.7525]], "relaxed_in": "r²SCAN", "before_relaxation": {"source": "a calculated one from the Alexandria database", "space_group": "C2/m", "cell": {"a": 10.929, "b": 7.482, "c": 7.157, "beta": 103.87}, "sites": [["La", "4i", 0.2273, 0, 0.1148], ["Tc", "4i", 0.3675, 0, 0.7258], ["O", "4i", 0.2908, 0, 0.481], ["O", "4i", 0.4676, 0, 0.2155], ["O", "8j", 0.1918, 0.3216, 0.1434], ["Br", "4i", 0.0158, 0, 0.7537]]}}, "notes_on_the_results": {"notes": ["Through its 6 O and 2 Br, La shares edges with 3 La and 1 Tc, and corners with 4 Tc. Through its 4 O, Tc shares an edge with 1 La, and corners with 4 La.", "The formation energy is relative to double hcp La, hcp Tc, O₂ molecules and solid Br₂.", "The magnetic order is undecided, since the lowest states are too close to rank with confidence.", "The gap depends on the order: in r²SCAN and on the same k-points, another state, with a net moment of 1.0 μB per formula unit, has a gap that is 0.16 eV narrower.", "Without a U, the gap in r²SCAN of a compound with moments on an open d shell can be several times too narrow."]}, "run_times": {"relaxation_and_ground_state": ["The learned potential PET-MAD, first guess at the structure, which DFT may not use (14 atoms): 14 s on 4 vCPUs (AMD EPYC).", "r²SCAN single point, 2 runs (14 atoms): 14 s (72 k-points, light settings) and 16 s (30 k-points, spin-polarised) on 4 vCPUs (Intel Xeon).", "r²SCAN single point, 18 runs (spin-polarised): from 4 s (14 atoms, 90 k-points, light settings) to 33 s (28 atoms, 45 k-points, light settings) on 16 vCPUs, summing to 4.1 min.", "r²SCAN relaxation (14 atoms, 72 k-points, spin-polarised, 7 steps): 34 s on 16 vCPUs (Intel Xeon).", "r²SCAN single point with band energies, 2 runs (28 atoms, 72 k-points, spin-polarised): 40 s (bands at 10 k-points) and 59 s (bands at 73 k-points) on 16 vCPUs (Intel Xeon).", "Together these used 1.7 vCPU-hours."]}}